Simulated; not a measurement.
{"formula": "V2MnRu5", "space_group": "I4/mmm", "property": "magnetocrystalline anisotropy and orbital moments", "method": {"name": "r²SCAN with spin–orbit coupling, in the projected form, by second variation, summed by tetrahedra", "program": "dft", "known_error": "On 20 ferromagnetic metals in our tests, given their measured structures and orders, it had the measured easy direction for 16 and the anisotropy constant within a factor of two for 10, but another order can reverse its sign. r²SCAN has no unique form for spins that can tilt. On 60 random magnets with small cells, in the DFT code but with smearing, older PAW data and coarser k-meshes, the spin–orbit part in its multicollinear form, which we trust less, differed from the projected form's by a median of 21%, and had the other sign for 6. In the projected form, second variation came within 10% of self-consistent runs for 56 of the 58 of those that had both."}, "notes": ["The anisotropy is for 0 K, and includes the dipolar energy. We haven't tested the orbital moments against measurements.", "An element's sites are numbered as they come in the structure.", "The remaining notes are on the crystal's structure and ground state.", "r²SCAN can give a metal moments that are too large, or that the real one lacks, and can choose the wrong order."], "caution": "The crystal's structure or ground state is in some doubt; see the notes after the results.", "values": {"anisotropy_constant_MJ_per_m3": -0.33, "anisotropy_energy_meV_per_magnetic_atom": -0.22, "easy_plane_at_right_angles_to": "c", "direction_is_clear_of_the_k_point_error": true, "field_that_turns_it_out_of_the_plane_T": 2.4, "spin_magnetisation_T": 0.34, "orbital_moments_μB": {"spins along c": {"V": -0.015, "Mn": 0.025, "Ru1": 0.014, "Ru2": 0.009}, "spins along a": {"V": -0.009, "Mn": 0.03, "Ru1": 0.019, "Ru2": 0.006}}}, "structure": {"cell": {"a": 5.405, "c": 7.356}, "sites": [["V", "4c", 0, 0.5, 0], ["Mn", "2a", 0, 0, 0], ["Ru", "2b", 0, 0, 0.5], ["Ru", "8f", 0.25, 0.25, 0.25]], "relaxed_in": "r²SCAN", "starting_structure": "a calculated one from the Alexandria database"}, "ground_state": {"method": "r²SCAN", "program": "dft", "energy_above_hull_meV_per_atom": 158, "magnetic_order": "ferrimagnetic", "kind_of_order_is_decided_in_this_method": false}, "notes_on_the_results": {"notes": ["Spin–orbit coupling is added to the collinear state by second variation. In r²SCAN the spin moments within atomic spheres are V −0.49, Mn 3.30, Ru1 0.34, Ru2 0.11 μB. The magnetic atoms are taken to be those of Mn.", "The spins lie in the plane at right angles to c. Along c they cost 0.220 meV per magnetic atom more, so K = −0.327 MJ/m³, to within about 0.077 from the k-points and how they are summed.", "In meV per magnetic atom, the energy along a less that along c is made of −0.283 from spin–orbit coupling in second variation with smearing, +0.035 from removing the smearing and +0.028 from the dipolar fields between the atoms (without a sample's shape). Half the change in each element's spin–orbit energy is V +0.040, Mn +0.001, Ru −0.305. That splits what two elements cause together equally between them, and would add up to the first part if second order were exact.", "Orbital moments are means over a site's atoms, projected on orthogonalised (Löwdin) atomic orbitals, in second variation, and positive where parallel to the atom's spin.", "As a magnet it has no easy axis, and so no magnetic hardness.", "The dipolar part is summed over the spin density of the run without spin–orbit coupling. It leaves out each atom's field on itself, taking an atom to be all the points that lie nearest to it.", "In its projected form, r²SCAN sees the spin density only along the direction that is being tested, so a tilt of the spins away from that direction has no exchange field.", "The finest k-mesh has 2,744 points. The directions' energies are summed on it by tetrahedra, which have no smearing but converge more slowly with the k-mesh. The density, the spin and orbital moments and the elements' shares have a Gaussian smearing of 0.1 eV. The PAW data and the cutoff, of 528 eV, are the defaults of the DFT code.", "The remaining notes are on the crystal's structure and ground state.", "The magnetic order is undecided, since the lowest states are too close to rank with confidence."]}, "run_times": {"this_property": ["r²SCAN single point (8 atoms, 7×7×7 k-mesh, spin-polarised): 18 s on 4 vCPUs (Intel Xeon).", "NumPy and SciPy, dipolar sum over the spin density: 4 s on 4 vCPUs (Intel Xeon).", "r²SCAN single point with force-theorem magnetic anisotropy, continued from the converged state (8 atoms, 7×7×7 k-mesh, 14×14×14 k-mesh for the non-self-consistent bands, spin-polarised): 2.5 min on 4 vCPUs (Intel Xeon).", "Together these used 11 vCPU-minutes."]}}